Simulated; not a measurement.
{"formula": "Mg4Pd2Sn3", "space_group": "C2/m", "property": "band gap", "method": {"name": "HSE06, without phonons or spin–orbit coupling", "program": "dft", "known_error": "In our tests HSE06 closed several narrow gaps, of up to 0.3 eV, and an optical one of 0.75 eV. A zero can also be false where the real crystal has a lower symmetry."}, "structure": {"cell": {"a": 14.211, "b": 4.504, "c": 5.794, "beta": 94.9}, "sites": [["Mg", "4i", 0.2115, 0, 0.1513], ["Mg", "4i", 0.4142, 0, 0.6465], ["Pd", "4i", 0.405, 0, 0.1346], ["Sn", "2a", 0, 0, 0], ["Sn", "4i", 0.1639, 0, 0.6456]], "relaxed_in": "r²SCAN", "starting_structure": "a calculated one from the Alexandria database"}, "values": {"band_gap_eV": 0.0, "band_gap_with_spin_orbit_eV": null}, "ground_state": {"method": "r²SCAN", "program": "dft", "energy_above_hull_meV_per_atom": 81, "band_gap_eV": 0.0, "band_gap_with_spin_orbit_eV": 0.0, "magnetic_order": "none"}, "notes_on_the_results": {"notes": ["HSE06 with spin–orbit coupling wasn't run, since so plain a metal would have no gap with it either."]}, "run_times": {"this_property": ["HSE06 single point with band energies (9 atoms, 100 k-points, bands at 13 k-points): 24 s on 16 vCPUs (AMD EPYC)."]}}